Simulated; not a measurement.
{"formula": "Bi3SCl7", "space_group": "P3m1", "property": "electric field gradients and quadrupole couplings", "method": {"name": "r²SCAN+rVV10", "program": "dft", "known_error": "In our tests on 74 crystals, 83 quadrupole couplings of various elements lay typically 10% from the measured ones, and within 25% four times in five, though small ones can be far off."}, "notes": ["The gradients are for atoms at rest. Vzz is the tensor's principal value of largest size. A coupling is the size of eQVzz/h, for the isotope's tabulated quadrupole moment Q (Stone, IAEA, INDC(NDS)-0833, 2021, and for Bi arXiv:2503.19488). A site's number counts its element's sites in the structure's order. The gradients are calculated with harder PAW data than usual, which can change the gradients at elements other than Bi by about a tenth.", "Spin–orbit coupling is left out, which can move the gradients at and beside Bi. In our tests it moved some heavy elements' by next to nothing, and Bi's in Bi₂Se₃ by over half.", "The remaining notes are on the crystal's structure and ground state.", "Without spin–orbit coupling, the gap in r²SCAN+rVV10 of a compound of Pb, Bi or Po can be far wider than the real one, as it is in PbTe and Bi₂Te₃.", "With spin–orbit coupling a gap in r²SCAN+rVV10 is usually too narrow, so it needn't be nearer the real one than the gap without."], "structure": {"cell": {"a": 7.978, "c": 5.975}, "sites": [["Bi", "3d", 0.1621, 0.8379, 0], ["S", "1a", 0, 0, 0.2503], ["Cl", "1b", "1/3", "2/3", 0.7167], ["Cl", "3d", 0.4981, 0.5019, 0.2451], ["Cl", "3d", 0.8371, 0.1629, 0.7396]], "relaxed_in": "r²SCAN+rVV10", "starting_structure": "a calculated one from the Alexandria database"}, "values": {"sites": {"Bi": {"Vzz_1e21_V_per_m2": -29.0, "asymmetry": 0.1, "Vzz_axis": "along its bonds to Cl and S", "isotope": "209Bi", "quadrupole_coupling_size_MHz": 295, "highest_NQR_line_MHz": 49.2}, "S": {"Vzz_1e21_V_per_m2": -1.92, "asymmetry": 0.0, "isotope": "33S", "quadrupole_coupling_size_MHz": 3.22, "highest_NQR_line_MHz": 1.61}, "Cl1": {"Vzz_1e21_V_per_m2": -0.163, "asymmetry": 0.0, "isotope": "35Cl", "quadrupole_coupling_size_MHz": 0.322, "highest_NQR_line_MHz": 0.161}, "Cl2": {"Vzz_1e21_V_per_m2": -10.7, "asymmetry": 0.42, "isotope": "35Cl", "quadrupole_coupling_size_MHz": 21.2, "highest_NQR_line_MHz": 10.9}, "Cl3": {"Vzz_1e21_V_per_m2": -10.5, "asymmetry": 0.04, "isotope": "35Cl", "quadrupole_coupling_size_MHz": 20.7, "highest_NQR_line_MHz": 10.3}}}, "ground_state": {"method": "r²SCAN+rVV10", "program": "dft", "energy_above_hull_meV_per_atom": 43, "magnetic_order": "none"}, "notes_on_the_results": {"notes": ["Among the atoms of Bi, Vzz lies along 3 different directions.", "By Löwdin's projections, Bi's p orbital along the axis of Vzz holds 0.69 electrons, and the two across it 0.60 each on average. These counts move charge from anions to cations, so they compare only between sites with like neighbours, and to about 0.03 electron. In our tests an imbalance of under 0.2 electron followed the gradient poorly."]}, "run_times": {"this_property": ["r²SCAN+rVV10 single point with electric field gradients (11 atoms, 144 k-points, 800 eV cutoff): 2.0 min on 4 vCPUs (Intel Xeon).", "r²SCAN+rVV10 single point (11 atoms, 144 k-points): 34 s on 4 vCPUs (AMD EPYC).", "Together these used 10 vCPU-minutes."]}}